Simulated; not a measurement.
{"formula": "Cs3LiCe2Te6", "space_group": "C2/m", "property": "Bader charges", "method": {"name": "r²SCAN+rVV10, with Bader's analysis of the density", "program": "our DFT code", "known_error": "In our tests on over 100 crystals, our DFT code's and VASP's mean charges of an element differed by 0.01 e in the median, and by about 0.3 e at most, in perchlorates, where our DFT code's match a calculation with all the electrons."}, "notes": ["A Bader charge is not an oxidation state: in a salt it's usually smaller, and in an alloy it also counts how the atoms share the space.", "Our own script averages the atoms' charges, and gives any maximum of the density on a bond between two like atoms of a non-metal or metalloid to those atoms.", "The values leave out spin–orbit coupling.", "The remaining notes are on the crystal's structure and ground state.", "r²SCAN leaves the 4f electron of trivalent Ce at the Fermi level, which can make an insulator a metal. A partly filled 4f shell has several states in r²SCAN, and a calculation can end in one that is up to 0.1 eV per atom above the lowest.", "Without spin–orbit coupling, a narrow gap in r²SCAN+rVV10 of a compound of Sb, Te, Hg or Tl can be too wide as well as too narrow.", "With spin–orbit coupling a gap in r²SCAN+rVV10 is usually too narrow, so it needn't be nearer the real one than the gap without."], "caution": "The crystal's structure or ground state is in some doubt; see the notes after the results.", "structure": {"cell": {"a": 7.911, "b": 13.715, "c": 9.153, "beta": 106.57}, "sites": [["Cs", "2a", 0, 0, 0], ["Cs", "4g", 0, 0.34, 0], ["Li", "2d", 0, 0.5, 0.5], ["Ce", "4h", 0, 0.1672, 0.5], ["Te", "4i", 0.2216, 0, 0.6858], ["Te", "8j", 0.235, 0.3284, 0.6911]], "relaxed_in": "r²SCAN+rVV10", "starting_structure": "a calculated one from the Alexandria database"}, "values": {"mean_charges_e": {"Cs": 0.75, "Li": 0.91, "Ce": 1.71, "Te": -1.1}, "mean_basin_volumes_Å3": {"Cs": 40.5, "Li": 4.8, "Ce": 21.5, "Te": 51.1}}, "ground_state": {"method": "r²SCAN+rVV10", "program": "our DFT code", "energy_above_hull_meV_per_atom": 89, "magnetic_order": "none"}, "notes_on_the_results": {"notes": ["The remaining notes are on the crystal's structure and ground state.", "Its Ce comes out tetravalent, with no moment, which is doubtful in a compound without N, O, F or Cl: in our tests Ce was trivalent in all 30 such compounds that had a gap and a measured structure, though most of their formulas ask for that. So the real crystal, if it exists, may have moments on Ce, and then a narrower gap or none, whatever the method's usual error."]}, "run_times": {"this_property": ["Our DFT code, r²SCAN+rVV10 single point with Bader charges (12 atoms, 100 k-points): 44 s on 16 vCPUs (Intel Xeon)."]}}